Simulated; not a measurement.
{"formula": "V2O2F3", "space_group": "P-1", "property": "electric field gradients and quadrupole couplings", "method": {"name": "r²SCAN+U (U = 1 eV on V)", "program": "dft", "known_error": "In our tests on 74 crystals, none a known magnet or with a U, 83 quadrupole couplings lay typically 10% from the measured ones, but small ones can be far off, and in four salts with nearly degenerate d orbitals Fe's Mössbauer splittings were mostly 1.6 to 3 times too large."}, "notes": ["The gradients are for atoms at rest. Vzz is the tensor's principal value of largest size. A coupling is the size of eQVzz/h, for the isotope's tabulated quadrupole moment Q (Stone, IAEA, INDC(NDS)-0833, 2021). A site's number counts its element's sites in the structure's order.", "The gradients are those of the magnetic state, whose order, uneven filling of the orbitals or slight distortion can give a site a gradient or an asymmetry that the structure's symmetry forbids. Where it makes a site's atoms differ, the largest is given. An NQR line leaves out the hyperfine field of that order, which would split it.", "The remaining notes are on the crystal's structure and ground state.", "In our tests on five chlorides and bromides, the gap in r²SCAN with a U was up to 1.5 eV too narrow. We have tested no fluoride, whose gap may be several eV too narrow.", "r²SCAN+U can choose the wrong magnetic order, or give one to a crystal that really has none.", "With a U, an order of the d orbitals can distort a crystal far more than it really does."], "caution": "The crystal's structure or ground state is in some doubt; see the notes after the results.", "values": {"sites": {"V1": {"Vzz_1e21_V_per_m2": 6.83, "asymmetry": 0.05, "Vzz_axis": "towards a neighbouring O", "isotope": "51V", "quadrupole_coupling_size_MHz": 8.58, "highest_NQR_line_MHz": 1.84}, "V2": {"Vzz_1e21_V_per_m2": -6.91, "asymmetry": 0.21, "Vzz_axis": "at 66° to its shortest bond (to F)", "isotope": "51V", "quadrupole_coupling_size_MHz": 8.69, "highest_NQR_line_MHz": 1.85}, "O1": {"Vzz_1e21_V_per_m2": -2.67, "asymmetry": 0.35, "isotope": "17O", "quadrupole_coupling_size_MHz": 1.65, "highest_NQR_line_MHz": 0.485}, "O2": {"Vzz_1e21_V_per_m2": -1.99, "asymmetry": 0.63, "isotope": "17O", "quadrupole_coupling_size_MHz": 1.23, "highest_NQR_line_MHz": 0.346}, "F1": {"Vzz_1e21_V_per_m2": 10.9, "asymmetry": 0.36}, "F2": {"Vzz_1e21_V_per_m2": 9.59, "asymmetry": 0.3}, "F3": {"Vzz_1e21_V_per_m2": 9.36, "asymmetry": 0.19}}}, "structure": {"cell": {"a": 4.674, "b": 5.355, "c": 6.579, "alpha": 102.29, "beta": 109.56, "gamma": 90.17}, "sites": [["V", "2i", 0.0643, 0.2159, 0.1902], ["V", "2i", 0.3929, 0.2809, 0.7957], ["O", "2i", 0.1298, 0.1216, 0.9091], ["O", "2i", 0.2635, 0.6239, 0.9031], ["F", "2i", 0.0907, 0.241, 0.4927], ["F", "2i", 0.3359, 0.5304, 0.2997], ["F", "2i", 0.4531, 0.0405, 0.2932]], "relaxed_in": "r²SCAN+U (U = 1 eV on V)", "starting_structure": "a guess, made by putting other elements into another crystal's structure, and relaxing or resizing it with learned potentials"}, "ground_state": {"method": "r²SCAN+U", "program": "dft", "energy_above_hull_meV_per_atom": 8, "magnetic_order": "ferromagnetic"}, "notes_on_the_results": {"notes": ["By Löwdin's projections, V1's d orbitals hold 3.08 electrons, and dxy + dx²−y² − (dxz + dyz)/2 − dz² is +0.52, with z along the axis of Vzz; V2's d orbitals hold 3.13 electrons, and dxy + dx²−y² − (dxz + dyz)/2 − dz² is −0.58, with z along the axis of Vzz. These counts move charge from anions to cations, so they compare only between sites with like neighbours, and to about 0.03 electron. A positive imbalance makes Vzz more positive, but uneven p orbitals, which aren't counted, often outweigh it.", "The remaining notes are on the crystal's structure and ground state.", "The crystal's relaxation began in space group C2/c with 14 atoms in the primitive cell, and didn't keep that symmetry.", "The electrons with a U may settle in several states, and this is the lowest that a search found in this cell."]}, "run_times": {"this_property": ["r²SCAN+U single point with electric field gradients (14 atoms, 288 k-points, spin-polarised): 90 s on 16 vCPUs (AMD EPYC).", "r²SCAN+U single point (14 atoms, 288 k-points, spin-polarised): 95 s on 16 vCPUs (AMD EPYC).", "Together these used 49 vCPU-minutes."]}}